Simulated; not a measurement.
{"formula": "Na3RhF7", "space_group": "Cm", "property": "band gap", "method": {"name": "HSE06, without phonons or spin–orbit coupling", "program": "dft", "known_error": "In our one test on a magnet of a 4d or 5d metal HSE06's gap was about 2 eV wider than the measured one, and in 44 magnetic insulators of 3d metals it missed by 0.7 eV on average."}, "notes": ["The least direct gap is taken within one spin.", "An atomic sphere holds only a third to three quarters of a 4d or 5d ion's spin.", "Coordinates of k are in the reciprocal axes of the conventional cell.", "The remaining notes are on the crystal's structure and ground state.", "r²SCAN can choose the wrong magnetic order, or give one to a crystal that really has none."], "caution": "The crystal's structure or ground state is in some doubt; see the notes after the results.", "values": {"band_gap_eV": 2.05, "gap_type": "indirect, but nearly direct", "valence_top_at": "Γ", "conduction_bottom_at": "zone-boundary point k = (0, 1, 0)", "least_direct_gap_eV": 2.07, "least_direct_gap_at": "Γ", "sizes_of_the_largest_moments_within_atomic_spheres_μB": {"Rh": 0.61}}, "structure": {"cell": {"a": 7.701, "b": 7.508, "c": 5.856, "beta": 119.06}, "sites": [["Na", "2a", 0, 0, 0], ["Na", "4b", 0.0062, 0.2703, 0.5447], ["Rh", "2a", 0.5017, 0, 0.042], ["F", "2a", 0.3464, 0, 0.2273], ["F", "2a", 0.6624, 0, 0.8647], ["F", "2a", 0.992, 0, 0.6313], ["F", "4b", 0.149, 0.3112, 0.273], ["F", "4b", 0.3524, 0.1838, 0.804]], "relaxed_in": "r²SCAN", "starting_structure": "a calculated one from the Alexandria database"}, "ground_state": {"method": "r²SCAN", "program": "dft", "energy_above_hull_meV_per_atom": 56, "band_gap_eV": 0.57, "magnetic_order": "ferromagnetic", "kind_of_order_is_decided_in_this_method": false}, "notes_on_the_results": {"notes": ["Both edges belong to the minority spin.", "The remaining notes are on the crystal's structure and ground state.", "The magnetic order is undecided, since the lowest states are too close to rank with confidence.", "The gap depends on the order: in r²SCAN and on the same k-points, another state, with opposed spins and no net moment, has a gap that is 0.06 eV wider.", "The ground state leaves out spin–orbit coupling, which is strong on Rh, and can change or remove the moments, and with them the order and any gap."]}, "run_times": {"this_property": ["HSE06 single point with band energies (11 atoms, 48 k-points, bands at 3 k-points, spin-polarised): 22 s on 16 vCPUs (AMD EPYC)."]}}